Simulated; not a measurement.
{"formula": "Sc5MgPd4", "space_group": "P4/mmm", "property": "orbital make-up of the electronic states", "method": {"name": "r²SCAN, with Löwdin's projections of the states", "program": "our DFT code", "known_error": "In our tests on 61 crystals, our DFT code and VASP agreed within 0.05 eV on a centre and 1 point on a share nine times in ten, but another choice of orbitals often changes a share by 10 to 60% of itself, and typically moves a centre by 0.1 eV, or by 0.3 for an early metal's d and 0.7 for a metal's p."}, "notes": ["Our DFT code projects the states on free atoms' orbitals, made orthogonal by Löwdin's method, and our own script averages over energy, so counts and shares are approximate.", "A shell's centre is the mean energy of the middle 80% of its filled states, over all its element's atoms, and its marks are the means around their 10% and 90% points. Its count includes its share of the bonds, so a formally empty shell has one too.", "Energies are from the Fermi level, and states are counted down to −12 eV, or −17 for Sc 3d. A shell may have gaps between its marks, so its centre is a mean and needn't be a level. Weight in a distant band can pull a mark far out, and the centre too.", "Densities of states are of both spins, and are converged to about 5%, except beside narrow peaks and in dips. Those at the Fermi level are averaged over about 0.1 eV, so beside a steep edge they take in its tail.", "The rest of the states lies in shells that aren't named, such as most elements' outer s, or in no orbital, as between the atoms. Most metals' empty p shells aren't projected on, so their neighbours' counts and shares take in part of that weight.", "The d shell of Sc is wide enough to take in part of the neighbours' states, so its weight in the filled states and at the Fermi level can be too high."], "structure": {"cell": {"a": 3.309, "c": 17.397}, "sites": [["Sc", "1a", 0, 0, 0], ["Sc", "2g", 0, 0, 0.1886], ["Sc", "2g", 0, 0, 0.3747], ["Mg", "1d", 0.5, 0.5, 0.5], ["Pd", "2h", 0.5, 0.5, 0.0952], ["Pd", "2h", 0.5, 0.5, 0.286]], "relaxed_in": "r²SCAN", "starting_structure": "a calculated one from the Alexandria database"}, "values": {"filled_shells": {"Sc 3d": {"electrons_per_atom": 1.8, "centre_eV": -2.13, "lower_mark_eV": -4.4, "upper_mark_eV": -0.2}, "Pd 4d": {"electrons_per_atom": 9.3, "centre_eV": -3.71, "lower_mark_eV": -4.5, "upper_mark_eV": -2.6}}, "states_at_the_fermi_level_per_eV_per_atom": 0.69, "mean_states_per_eV_per_atom_in_ranges_from_the_fermi_level": {"−1.5 to 0 eV": 0.53, "−0.3 to 0 eV": 0.69, "0 to 0.3 eV": 0.67, "0 to 1.5 eV": 1.19}, "shares_at_the_fermi_level_percent": {"Sc 3d": 58, "Pd 4d": 12, "the rest": 30}, "states_at_the_fermi_level_per_eV_per_atom_of_its_element": {"Sc 3d": 0.8, "Pd 4d": 0.21}}, "ground_state": {"method": "r²SCAN", "program": "our DFT code", "energy_above_hull_meV_per_atom": 19, "magnetic_order": "none"}, "notes_on_the_results": {"notes": ["Within 1.5 eV of the Fermi level the density of states, per eV and atom and averaged over about 0.1 eV, is highest (1.87) at +1.05 eV. Within 1.5 eV of the Fermi level it is lowest (0.35) at the lower end of that range."]}, "run_times": {"this_property": ["Our DFT code, r²SCAN single point with density of states (10 atoms, 363 k-points, 1,600-point k-mesh for the density of states): 21 s on 16 vCPUs (AMD EPYC)."]}}